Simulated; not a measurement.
{"formula": "RaVOF4", "space_group": "Fdd2", "property": "electric field gradients and quadrupole couplings", "method": {"name": "r²SCAN+U (U = 1 eV on V)", "program": "dft", "known_error": "In our tests on 74 crystals, none a known magnet or with a U, 83 quadrupole couplings lay typically 10% from the measured ones, but small ones can be far off, and in four salts with nearly degenerate d orbitals Fe's Mössbauer splittings were mostly 1.6 to 3 times too large."}, "notes": ["The gradients are for atoms at rest. Vzz is the tensor's principal value of largest size. A coupling is the size of eQVzz/h, for the isotope's tabulated quadrupole moment Q (Stone, IAEA, INDC(NDS)-0833, 2021). A site's number counts its element's sites in the structure's order.", "We haven't compared a gradient at Ra with measurement, so the known error doesn't cover it.", "The gradients are those of the magnetic state, whose order, uneven filling of the orbitals or slight distortion can give a site a gradient or an asymmetry that the structure's symmetry forbids. Where it makes a site's atoms differ, the largest is given. An NQR line leaves out the hyperfine field of that order, which would split it.", "The values leave out spin–orbit coupling.", "The remaining notes are on the crystal's structure and ground state.", "Nearly all the compounds of Ra from which the hull is built are copies of like elements' compounds, so a missing competing phase is likelier than usual.", "In our tests on five chlorides and bromides, the gap in r²SCAN with a U was up to 1.5 eV too narrow. We have tested no fluoride, whose gap may be several eV too narrow.", "r²SCAN+U can choose the wrong magnetic order, or give one to a crystal that really has none.", "A U can give moments to a compound with one d electron that really has none, as it does the metal SrVO₃, and VO₂, whose ions really pair."], "caution": "The crystal's structure or ground state is in some doubt; see the notes after the results.", "structure": {"cell": {"a": 7.987, "b": 28.087, "c": 7.503}, "sites": [["Ra", "16b", 0.0114, 0.1957, 0], ["V", "16b", -0.003, 0.1726, 0.5077], ["O", "16b", 0.0958, 0.4548, 0.8163], ["F", "16b", 0.0231, 0.1209, 0.6849], ["F", "16b", 0.0974, 0.2841, 0.8388], ["F", "16b", 0.0835, 0.1374, 0.3121], ["F", "16b", 0.0858, 0.0503, 0.9201]], "relaxed_in": "r²SCAN+U (U = 1 eV on V)", "starting_structure": "a guess, made by putting other elements into another crystal's structure, with its cell estimated from like compounds, by learned potentials and a fit to DFT's volumes"}, "values": {"sites": {"Ra": {"Vzz_1e21_V_per_m2": 10.2, "asymmetry": 0.28}, "V": {"Vzz_1e21_V_per_m2": 5.86, "asymmetry": 0.49, "Vzz_axis": "towards a neighbouring O", "isotope": "51V", "quadrupole_coupling_size_MHz": 7.36, "highest_NQR_line_MHz": 1.54}, "O": {"Vzz_1e21_V_per_m2": -2.0, "asymmetry": 0.4, "isotope": "17O", "quadrupole_coupling_size_MHz": 1.24, "highest_NQR_line_MHz": 0.36}, "F1": {"Vzz_1e21_V_per_m2": 6.71, "asymmetry": 0.26}, "F2": {"Vzz_1e21_V_per_m2": 6.22, "asymmetry": 0.18}, "F3": {"Vzz_1e21_V_per_m2": 7.58, "asymmetry": 0.12}, "F4": {"Vzz_1e21_V_per_m2": 6.47, "asymmetry": 0.45}}}, "ground_state": {"method": "r²SCAN+U", "program": "dft", "energy_above_hull_meV_per_atom": 0, "magnetic_order": "ferromagnetic", "kind_of_order_is_decided_in_this_method": false}, "notes_on_the_results": {"notes": ["By Löwdin's projections, V's d orbitals hold 3.14 electrons, and dxy + dx²−y² − (dxz + dyz)/2 − dz² is +0.31, with z along the axis of Vzz. These counts move charge from anions to cations, so they compare only between sites with like neighbours, and to about 0.03 electron. A positive imbalance makes Vzz more positive, but uneven p orbitals, which aren't counted, often outweigh it.", "The remaining notes are on the crystal's structure and ground state.", "The magnetic order is undecided, since the lowest states are too close to rank with confidence.", "The electrons with a U may settle in several states, and this is the lowest that a search found in this cell."]}, "run_times": {"this_property": ["r²SCAN+U single point with electric field gradients (28 atoms, 96 k-points, spin-polarised): 1.7 min on 16 vCPUs (Intel Xeon).", "r²SCAN+U single point (28 atoms, 96 k-points, spin-polarised): 99 s on 16 vCPUs (Intel Xeon).", "Together these used 53 vCPU-minutes."]}}